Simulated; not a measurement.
{"formula": "C7H14AgF3O3S4Si", "space_group": "P2_1", "property": "surface energy and band edges", "of": {"face": "(0 1 2)", "terminations": ["H (out of HS), with 2 H (out of H2C) at 0.27 Å, H (out of AgHC) at 0.56 Å, C at 0.76 Å, C at 1.05 Å, H (out of 3 H) at 1.31 Å, H (out of HO) at 1.75 Å, HSi (out of HSiCS) at 1.95 Å, half a plane of H at 2.23 Å, HCS (out of H2COS) at 2.74 Å, HC (out of H3C2OF) at 2.90 Å, H (out of H2C) at 3.06 Å, half a plane of C at 3.28 Å, H2S (out of H2SF) at 3.57 Å, H3C2S (out of H5C2S) at 3.93 Å, HCSF (out of HCSF2) at 4.47 Å and AgH2 at 5.10 Å beneath it as cut", "F (out of HCSF2), with 2 H (out of H5C2S) at 0.48 Å, F (out of H2SF) at 0.97 Å, half a plane of C at 1.18 Å, HC (out of H2C) at 1.36 Å, H2COF (out of H3C2OF) at 1.54 Å, HO (out of H2COS) at 1.82 Å, half a plane of H at 2.19 Å, Si at 2.33 Å, CS (out of HSiCS) at 2.46 Å, O (out of HO) at 2.64 Å, S at 2.93 Å, 2 H (out of 3 H) at 3.03 Å, O at 3.24 Å, O2F2 at 3.53 Å, AgC (out of AgHC) at 3.83 Å, S at 3.99 Å, C (out of H2C) at 4.10 Å, S (out of HS) at 4.42 Å and AgH2 at 4.56 Å beneath it as cut"]}, "method": {"name": "r²SCAN+rVV10 on a slab", "program": "dft"}, "notes": ["The cut isn't flat, but goes round some atoms.", "The cut breaks 0.7 Ag–O (2.67 Å) and 0.7 Ag–S (2.49 Å) bonds per nm², for the two new faces together.", "The slab's two sides differ, so its energy and stress are their means, and any pair of numbers is in the order of the terminations.", "The slab is bare and stoichiometric. A learned potential (PET-OMat) chose its cut.", "The remaining notes are on the crystal's structure and ground state.", "r²SCAN+rVV10 puts Cu's and Ag's filled d levels too high, so such a compound's gap is typically 0.6 to 1.1 eV too narrow, and can close."], "caution": "Some of these results are doubtful; see the notes after them.", "structure": {"cell": {"a": 6.582, "b": 8.467, "c": 13.326, "beta": 92.42}, "sites": [["Ag", "2a", 0.2177, -0.0059, 0.0885], ["H", "2a", 0.0151, 0.8913, 0.5428], ["H", "2a", 0.0192, 0.6243, 0.2747], ["H", "2a", 0.0944, 0.2225, 0.515], ["H", "2a", 0.0987, 0.5012, 0.1087], ["H", "2a", 0.1615, 0.4125, 0.5603], ["H", "2a", 0.1587, 0.1135, 0.322], ["H", "2a", 0.2693, 0.5823, 0.0217], ["H", "2a", 0.2817, 0.1341, 0.8705], ["H", "2a", 0.345, 0.5846, 0.4426], ["H", "2a", 0.3499, 0.3143, 0.9318], ["H", "2a", 0.3412, 0.0898, 0.4218], ["H", "2a", 0.3964, 0.0269, 0.3004], ["H", "2a", 0.5154, 0.7067, 0.3786], ["H", "2a", 0.4509, 0.7541, 0.5024], ["Si", "2a", 0.1783, 0.8346, 0.3832], ["C", "2a", 0.0357, 0.3407, 0.5295], ["C", "2a", 0.073, 0.7442, 0.2597], ["C", "2a", 0.1546, 0.6099, 0.0758], ["C", "2a", 0.2249, 0.2476, 0.8957], ["C", "2a", 0.275, 0.8171, 0.7479], ["C", "2a", 0.2753, 0.0344, 0.3539], ["C", "2a", 0.3916, 0.7068, 0.4307], ["O", "2a", 0.3411, 0.3168, 0.1944], ["O", "2a", 0.4099, 0.8972, 0.9275], ["O", "2a", 0.4372, 0.6197, 0.8788], ["S", "2a", 0.0456, 0.2139, 0.994], ["S", "2a", 0.1332, 0.3649, 0.7904], ["S", "2a", 0.2785, 0.7263, 0.1739], ["S", "2a", 0.4679, 0.7848, 0.851], ["F", "2a", 0.0865, 0.8087, 0.781], ["F", "2a", 0.2987, 0.9613, 0.7075], ["F", "2a", 0.2919, 0.7104, 0.6749]], "relaxed_in": "r²SCAN+rVV10", "starting_structure": "a measured one from the Crystallography Open Database", "slab": {"atoms": 264, "thickness_A": 20.9, "surface_cell": {"a": 6.58, "b": 21.55, "gamma": 88.5}}}, "values": {"mean_surface_energy_J_per_m2": null, "ionisation_energy_eV": null, "electron_affinity_eV": null}, "ground_state": {"method": "r²SCAN+rVV10", "program": "dft", "energy_above_hull_meV_per_atom": 321, "magnetic_order": "none"}, "notes_on_the_results": {"notes": ["As cut, the slab has an electric field inside, from a polar cut or from charge that passes between its sides, and it wasn't relaxed. Another termination of this face needn't have one. Such a field tilts a slab's levels, and makes its energy depend on its thickness. So its figures are unreliable, and none is given as a value.", "The remaining notes are on the crystal's structure and ground state.", "Its volume ends 7% smaller than in the measured structure from which it began. The calculation leaves out thermal and zero-point expansion."], "on_the_method": {"known_error": "None applies, since it gives no value."}}, "run_times": {"this_property": ["The learned potential PET-OMat, first guess at the structure, which DFT may not use (66 atoms): 37 s on 4 vCPUs (AMD EPYC).", "The learned potential PET-OMat, screening and relaxations of candidate slabs, 8 runs: from 10 s (at most 128 atoms) to 29 min (at most 200 atoms, 11 faces) on 16 vCPUs, summing to 59 min.", "r²SCAN+rVV10 relaxation in a fixed cell, 4 runs (cell with vacuum): from 73 s (66 atoms, 6 k-points, 11 steps) to 3.0 min (198 atoms, 4 k-points, 12 steps) on 16 vCPUs (AMD EPYC), summing to 8.6 min.", "r²SCAN+rVV10 single point, 15 runs: from 15 s (66 atoms, 4 k-points, cell with vacuum) to 13 min (264 atoms, 27 k-points, cell with vacuum) on 16 vCPUs, summing to 36 min.", "r²SCAN+rVV10 single point (330 atoms, 24 k-points, cell with vacuum): 18 min on 32 vCPUs (Intel Xeon).", "r²SCAN+rVV10 single point with band energies, 4 runs: from 11 s (66 atoms, 8 k-points, bands at 1 k-point) to 3.2 min (198 atoms, 6 k-points, bands at 14 k-points, cell with vacuum) on 16 vCPUs (AMD EPYC), summing to 5.1 min.", "HSE06 single point with band energies (66 atoms, 8 k-points, bands at 1 k-point): 37 s on 32 vCPUs (AMD EPYC).", "HSE06 single point, 2 runs (cell with vacuum): 39 s (66 atoms, 4 k-points) and 1.7 min (132 atoms, 2 k-points) on 16 vCPUs (AMD EPYC).", "Together these used 40 vCPU-hours.", "These runs were for 4 cuts of its faces together."]}}